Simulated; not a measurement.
{"formula": "ZrGeO4", "space_group": "I4_1/a", "property": "the volume at which its energy is least, and the bulk modulus", "method": {"name": "AFQMC on the volume, starting from the crystal as relaxed in r²SCAN", "program": "Our DFT code; VASP 6.6.1", "by_quantity": ["bulk modulus: AFQMC, under hydrostatic pressure; in a supercell of 12 atoms, carried to the infinite crystal by the RPA", "volume: AFQMC; in a supercell of 12 atoms, carried to the infinite crystal by the RPA"], "in_general": "Auxiliary-field quantum Monte Carlo (AFQMC), without a constraint, in a supercell of up to 168 electrons, carried to the infinite crystal by Hartree–Fock and the random-phase approximation (RPA). It takes three volumes, without vibrations. For twelve simple crystals its volumes lay 0.9% above the measurements in Goldzak et al. (2022) on average, and r²SCAN's 1.2%. Its bulk moduli missed by 2% (at most 8%), and r²SCAN's by 3%. Our DFT code does the random walk, with harder atomic datasets than a ground state's, at their own cutoff. VASP gives Hartree–Fock and the RPA. Our own scripts choose the supercells, extrapolate in the basis and the k-mesh, and add the parts.", "caveats": ["Our DFT code calculated the energy by auxiliary-field quantum Monte Carlo (AFQMC) at 9.48, 10.48 and 11.58 Å³ per atom, in a supercell of 12 atoms at one k-point, with a basis made from PBEsol's orbitals. VASP carried it to the infinite crystal by the random-phase approximation (RPA) on Hartree–Fock orbitals. The cell's shape changes as it does under a slight pressure in r²SCAN. At each volume, r²SCAN relaxed the atoms.", "The errors are judged from the walk's noise, and from our tests on other crystals against measurements and in larger supercells."]}, "notes": ["Our DFT code calculated the energy by auxiliary-field quantum Monte Carlo (AFQMC) at 9.48, 10.48 and 11.58 Å³ per atom, in a supercell of 12 atoms at one k-point, with a basis made from PBEsol's orbitals. VASP carried it to the infinite crystal by the random-phase approximation (RPA) on Hartree–Fock orbitals. The cell's shape changes as it does under a slight pressure in r²SCAN. At each volume, r²SCAN relaxed the atoms.", "The errors are judged from the walk's noise, and from our tests on other crystals against measurements and in larger supercells. The curve's shape is r²SCAN's: the volume takes only its slope from AFQMC, and the bulk modulus its curvature too."], "structure": {"origin_choice": 2, "cell": {"a": 4.872, "c": 10.595}, "sites": [["Zr", "4a", 0, 0.25, 0.125], ["Ge", "4b", 0, 0.25, 0.625], ["O", "16f", 0.172, 0.0166, 0.2935]], "relaxed_in": "r²SCAN", "starting_structure": "a measured one from the Crystallography Open Database"}, "values": {"volume_by_AFQMC_in_Å³_per_atom": 10.39, "correction_by_AFQMC_to_the_volume_in_%": -0.9, "bulk_modulus_by_AFQMC_in_GPa": 240}, "notes_on_the_results": {"notes": ["Volume by AFQMC: 10.39 ± 0.11 Å³ per atom, with the atoms at rest, which is 0.9% smaller than r²SCAN's 10.48. The difference is no more than the error, so it doesn't settle which volume is the larger.", "Bulk modulus by AFQMC: 240 ± 17 GPa, at that volume. On the same path r²SCAN gives 220 GPa, at its own volume.", "From the smallest volume to the largest, AFQMC's energy changes by 11 meV per atom, and r²SCAN's by −14. Of AFQMC's, Hartree–Fock gives −11, the RPA's correlation 66 and the walk −44.", "Found in the same way, and set against r²SCAN's, the volume with Hartree–Fock alone is about the same, and with the RPA on Hartree–Fock orbitals it is about 2% smaller."], "on_the_method": {"uncertainty_of_the_calculation": {"bulk modulus": "17 GPa", "volume": "0.11 Å³ per atom"}}}, "run_times": {"this_calculation": ["Our DFT code, PBEsol ground state (12 atoms, 3×3×3 k-mesh): 5 s on 4 vCPUs (Intel Xeon).", "Our DFT code, r²SCAN relaxation in a fixed cell, 5 runs (12 atoms, 288 k-points): from 9 s (3 steps) to 33 s (4 steps) on 4 vCPUs, summing to 96 s.", "Our DFT code, free-projection AFQMC energy with its PBEsol orbitals, 3 runs (12 atoms, 1 k-point, 64 correlated electrons, 208 orbitals): from 5.6 min (statistical error of 0.7 meV per atom) to 6.1 min (statistical error of 0.8 meV per atom) on 32 vCPUs (AMD EPYC), summing to 18 min."]}}